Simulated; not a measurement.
{"formula": "K2ZnPu3O12", "space_group": "P-1", "property": "Bader charges", "method": {"name": "r²SCAN+U (U = 1 eV on Pu), with Bader's analysis of the density", "program": "our DFT code", "known_error": "In our tests on over 100 crystals, our DFT code's and VASP's mean charges of an element differed by 0.01 e in the median, and by about 0.3 e at most, in perchlorates, where our DFT code's match a calculation with all the electrons."}, "notes": ["Sites are numbered by element in the order of the structure's list, and are given only where an element's atoms differ by 0.05 e or more.", "A Bader charge is not an oxidation state: in a salt it's usually smaller, and in an alloy it also counts how the atoms share the space.", "Our own script averages the atoms' charges, and gives any maximum of the density on a bond between two like atoms of a non-metal or metalloid to those atoms.", "The values leave out spin–orbit coupling.", "The remaining notes are on the crystal's structure and ground state.", "With spin–orbit coupling a gap in r²SCAN+U is usually too narrow, so it needn't be nearer the real one than the gap without.", "r²SCAN+U can choose the wrong magnetic order, or give one to a crystal that really has none.", "With a U, an order of the f orbitals can distort a crystal far more than it really does."], "caution": "The crystal's structure or ground state is in some doubt; see the notes after the results.", "values": {"mean_charges_e": {"K": 0.92, "Zn": 1.48, "Pu": 2.77, "O": -0.97}, "charges_of_unlike_sites_e": {"Pu1": 2.79, "Pu2": 2.8, "Pu3": 2.73, "O1": -1.02, "O2": -0.94, "O3": -0.92, "O4": -1.0, "O5": -1.02, "O6": -0.91}, "mean_basin_volumes_Å3": {"K": 23.1, "Zn": 8.5, "Pu": 13.5, "O": 16.2}}, "structure": {"cell": {"a": 7.322, "b": 7.345, "c": 7.354, "alpha": 65.18, "beta": 64.46, "gamma": 64.59}, "sites": [["K", "2i", 0.3179, 0.5018, 0.3289], ["Zn", "1a", 0, 0, 0], ["Pu", "1b", 0, 0, 0.5], ["Pu", "1c", 0, 0.5, 0], ["Pu", "1d", 0.5, 0, 0], ["O", "2i", 0.0487, 0.689, 0.6724], ["O", "2i", 0.0506, 0.6895, 0.0675], ["O", "2i", 0.0629, 0.0579, 0.6853], ["O", "2i", 0.3041, 0.3487, 0.9328], ["O", "2i", 0.3199, 0.9172, 0.3214], ["O", "2i", 0.3292, 0.9206, 0.945]], "relaxed_in": "r²SCAN+U (U = 1 eV on Pu)", "starting_structure": "a calculated one from the Alexandria database"}, "ground_state": {"method": "r²SCAN+U", "program": "our DFT code", "energy_above_hull_meV_per_atom": 132, "magnetic_order": "ferrimagnetic"}, "notes_on_the_results": {"notes": ["The basins leave out 6% of the cell, where the density is under 0.001 electrons per bohr³.", "The remaining notes are on the crystal's structure and ground state.", "The crystal's relaxation began in space group R-3m with 18 atoms in the primitive cell, and didn't keep that symmetry.", "The ground state's moments on plutonium are the spins alone, without the orbital moments that spin–orbit coupling brings. The real moments on plutonium, and their order, may be quite different, or they may vanish."]}, "run_times": {"this_property": ["Our DFT code, r²SCAN+U single point with Bader charges (18 atoms, 144 k-points, spin-polarised): 82 s on 16 vCPUs (Intel Xeon)."]}}